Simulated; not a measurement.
{"series": "The ions of Ru(cod)L (L neutral), in the gas", "what_changes": "the ligand L", "about": "These values are gathered from the members' own records, and the series may have further members that aren't given here. A pair of members is compared in the methods that have both. The methods disagree on it if two put it in opposite orders, each by more than any stated margin, and it's otherwise too close to tell if one is within that margin. Signs are counted likewise. A percentage is null where the mean size is within the margin. Agreement between methods doesn't show that they're right.", "quantities": [{"quantity": "the vertical ionisation energy, in eV", "methods_and_checks": ["Single points in PySCF, in a triple-zeta basis with diffuse functions (quadruple zeta for CCSD(T)), on ωB97X-D3(BJ) structures, with a shared spin–orbit shift and, unless the value is vertical, zero-point energy. A member may never have been made. The check that follows covers only the members that are marked as within it. On 24 measured vertical ionisation energies of transition metals' compounds (d⁰ and d¹⁰ halides and oxides, metallocenes and two carbonyls), ωB97M-V is off by a mean of 0.22 eV (2.3%), which passes the limit of 5% that was set beforehand, as do its trends."], "members": [{"member": "Ru(C6H6)(cod) (L = C6H6, benzene)", "ωB97M-V": 6.72, "PBE0-D3(BJ)": 6.67, "r²SCAN-D4": 6.71, "B2GP-PLYP-D3(BJ)": 7.08}, {"member": "Ru(PhEt)(cod) (L = PhEt, ethylbenzene)", "ωB97M-V": 6.63, "PBE0-D3(BJ)": 6.57, "r²SCAN-D4": 6.61, "B2GP-PLYP-D3(BJ)": 6.98}, {"member": "Ru(cod)(CO) (L = CO, carbonyl)", "ωB97M-V": 6.68, "PBE0-D3(BJ)": 6.71, "r²SCAN-D4": 6.79, "B2GP-PLYP-D3(BJ)": 7.07}], "agreement": {"margin": 0.05, "all methods": {"on_each_member's_sign": {"agree": 3, "disagree": 0}, "on_each_pair's_order": {"agree": 1, "disagree": 0, "too_close_to_tell": 2}}, "PBE0-D3(BJ) against ωB97M-V": {"on_each_member's_sign": {"agree": 3, "disagree": 0}, "on_each_pair's_order": {"agree": 1, "disagree": 0, "too_close_to_tell": 2}, "mean_difference": -0.0267, "mean_absolute_difference_as_percent_of_the_mean_size": 0.7, "mean_absolute_difference_in_changes_between_members_as_percent_of_their_mean_size": 100.0}, "r²SCAN-D4 against ωB97M-V": {"on_each_member's_sign": {"agree": 3, "disagree": 0}, "on_each_pair's_order": {"agree": 1, "disagree": 0, "too_close_to_tell": 2}, "mean_difference": 0.0267, "mean_absolute_difference_as_percent_of_the_mean_size": 0.7, "mean_absolute_difference_in_changes_between_members_as_percent_of_their_mean_size": 144.4}, "B2GP-PLYP-D3(BJ) against ωB97M-V": {"on_each_member's_sign": {"agree": 3, "disagree": 0}, "on_each_pair's_order": {"agree": 1, "disagree": 0, "too_close_to_tell": 2}, "mean_difference": 0.367, "mean_absolute_difference_as_percent_of_the_mean_size": 5.5, "mean_absolute_difference_in_changes_between_members_as_percent_of_their_mean_size": 44.4}}}, {"quantity": "the adiabatic ionisation energy, in eV", "methods_and_checks": ["Single points in PySCF, in a triple-zeta basis with diffuse functions (quadruple zeta for CCSD(T)), on ωB97X-D3(BJ) structures, with a shared spin–orbit shift and, unless the value is vertical, zero-point energy. A member may never have been made. Each ion has the lowest form that any start reached. Other isomers weren't searched for, and may lie lower. The check that follows covers only the members that are marked as within it. On 23 measured adiabatic ionisation energies of transition metals' compounds (small oxides, carbonyls, Cp compounds and three monofluorides), ωB97M-V is off by a mean of 0.22 eV (2.9%), which passes the limit of 5% that was set beforehand, as do its trends."], "members": [{"member": "Ru(C6H6)(cod) (L = C6H6, benzene)", "ωB97M-V": 6.06, "PBE0-D3(BJ)": 6.11, "r²SCAN-D4": 6.16, "B2GP-PLYP-D3(BJ)": 6.5}, {"member": "Ru(PhEt)(cod) (L = PhEt, ethylbenzene)", "ωB97M-V": 5.98, "PBE0-D3(BJ)": 6.02, "r²SCAN-D4": 6.06, "B2GP-PLYP-D3(BJ)": 6.41}, {"member": "Ru(cod)(CO) (L = CO, carbonyl)", "ωB97M-V": 6.09, "PBE0-D3(BJ)": 6.21, "r²SCAN-D4": 6.33, "B2GP-PLYP-D3(BJ)": 6.6}], "agreement": {"margin": 0.05, "all methods": {"on_each_member's_sign": {"agree": 3, "disagree": 0}, "on_each_pair's_order": {"agree": 2, "disagree": 0, "too_close_to_tell": 1}}, "PBE0-D3(BJ) against ωB97M-V": {"on_each_member's_sign": {"agree": 3, "disagree": 0}, "on_each_pair's_order": {"agree": 2, "disagree": 0, "too_close_to_tell": 1}, "mean_difference": 0.07, "mean_absolute_difference_as_percent_of_the_mean_size": 1.2, "mean_absolute_difference_in_changes_between_members_as_percent_of_their_mean_size": 72.7}, "r²SCAN-D4 against ωB97M-V": {"on_each_member's_sign": {"agree": 3, "disagree": 0}, "on_each_pair's_order": {"agree": 2, "disagree": 0, "too_close_to_tell": 1}, "mean_difference": 0.14, "mean_absolute_difference_as_percent_of_the_mean_size": 2.3, "mean_absolute_difference_in_changes_between_members_as_percent_of_their_mean_size": 145.5}, "B2GP-PLYP-D3(BJ) against ωB97M-V": {"on_each_member's_sign": {"agree": 3, "disagree": 0}, "on_each_pair's_order": {"agree": 2, "disagree": 0, "too_close_to_tell": 1}, "mean_difference": 0.46, "mean_absolute_difference_as_percent_of_the_mean_size": 7.6, "mean_absolute_difference_in_changes_between_members_as_percent_of_their_mean_size": 72.7}}}, {"quantity": "the adiabatic electron affinity, in eV", "methods_and_checks": ["Single points in PySCF, in a triple-zeta basis with diffuse functions (quadruple zeta for CCSD(T)), on ωB97X-D3(BJ) structures, with a shared spin–orbit shift and, unless the value is vertical, zero-point energy. A member may never have been made. Each ion has the lowest form that any start reached. Other isomers weren't searched for, and may lie lower. The check that follows covers only the members that are marked as within it. On 36 measured adiabatic electron affinities of transition metals' compounds (mostly oxides and carbonyls, with only two halides), ωB97M-V is off by a mean of 0.20 eV (9.8%), which passes the limit of 12% that was set beforehand, as do its trends."], "members": [{"member": "Ru(C6H6)(cod) (L = C6H6, benzene)", "note": "In ωB97M-V the anion lies above the neutral and a free electron, so it's at best metastable.", "ωB97M-V": -0.47, "PBE0-D3(BJ)": -0.35, "r²SCAN-D4": -0.21, "B2GP-PLYP-D3(BJ)": -0.49}, {"member": "Ru(PhEt)(cod) (L = PhEt, ethylbenzene)", "note": "In ωB97M-V the anion lies above the neutral and a free electron, so it's at best metastable.", "ωB97M-V": -0.44, "PBE0-D3(BJ)": -0.33, "r²SCAN-D4": -0.18, "B2GP-PLYP-D3(BJ)": -0.46}, {"member": "Ru(cod)(CO) (L = CO, carbonyl)", "ωB97M-V": 0.82, "PBE0-D3(BJ)": 0.87, "r²SCAN-D4": 0.96, "B2GP-PLYP-D3(BJ)": 0.9}], "agreement": {"margin": 0.05, "all methods": {"on_each_member's_sign": {"agree": 3, "disagree": 0}, "on_each_pair's_order": {"agree": 2, "disagree": 0, "too_close_to_tell": 1}}, "PBE0-D3(BJ) against ωB97M-V": {"on_each_member's_sign": {"agree": 3, "disagree": 0}, "on_each_pair's_order": {"agree": 2, "disagree": 0, "too_close_to_tell": 1}, "mean_difference": 0.0933, "mean_absolute_difference_as_percent_of_the_mean_size": 16.2, "mean_absolute_difference_in_changes_between_members_as_percent_of_their_mean_size": 5.4}, "r²SCAN-D4 against ωB97M-V": {"on_each_member's_sign": {"agree": 3, "disagree": 0}, "on_each_pair's_order": {"agree": 2, "disagree": 0, "too_close_to_tell": 1}, "mean_difference": 0.22, "mean_absolute_difference_as_percent_of_the_mean_size": 38.2, "mean_absolute_difference_in_changes_between_members_as_percent_of_their_mean_size": 9.3}, "B2GP-PLYP-D3(BJ) against ωB97M-V": {"on_each_member's_sign": {"agree": 3, "disagree": 0}, "on_each_pair's_order": {"agree": 2, "disagree": 0, "too_close_to_tell": 1}, "mean_difference": 0.0133, "mean_absolute_difference_as_percent_of_the_mean_size": 6.9, "mean_absolute_difference_in_changes_between_members_as_percent_of_their_mean_size": 7.8}}}, {"quantity": "the peak of the total cross section for ionisation by electrons, in Å²", "methods_and_checks": ["The binary-encounter-Bethe (BEB) model, on PySCF's Hartree–Fock orbitals with its threshold moved to DFT's ionisation energy, or on G₀W₀'s levels from ωB97X-D3(BJ). Both have core potentials beyond Ne. On 1 measured peak cross section of a transition metal's compound, BEB on Hartree–Fock's levels is off by 0.30 Å² (2.0%), but that is too few to judge."], "members": [{"member": "Ru(C6H6)(cod) (L = C6H6, benzene)", "BEB on Hartree–Fock's levels": 39.4, "BEB on G₀W₀'s levels": 46.1}, {"member": "Ru(PhEt)(cod) (L = PhEt, ethylbenzene)", "BEB on Hartree–Fock's levels": 44.4, "BEB on G₀W₀'s levels": 52.1}, {"member": "Ru(cod)(CO) (L = CO, carbonyl)", "BEB on Hartree–Fock's levels": 28.5, "BEB on G₀W₀'s levels": 33.3}], "agreement": {"BEB on G₀W₀'s levels against BEB on Hartree–Fock's levels": {"on_each_member's_sign": {"agree": 3, "disagree": 0}, "on_each_pair's_order": {"agree": 3, "disagree": 0}, "mean_difference": 6.4, "mean_absolute_difference_as_percent_of_the_mean_size": 17.1, "mean_absolute_difference_in_changes_between_members_as_percent_of_their_mean_size": 18.2}}}, {"quantity": "the mean static electronic polarisability, in Å³", "methods_and_checks": ["ωB97M-V without its VV10 term, in PySCF, with all electrons in x2c-TZVPPall and diffuse functions. The polarisability is the electronic part alone, from the dipole in small static fields. The check that follows covers only the members that are marked as within it. On 16 measured polarisabilities (of hydrides, halides, three metallocenes and OsO4), ωB97M-V is off by a mean of 0.31 Å³ (3.6%), which passes the limit of 6% that was set beforehand, as do its trends."], "members": [{"member": "Ru(C6H6)(cod) (L = C6H6, benzene)", "ωB97M-V": 27.4}, {"member": "Ru(PhEt)(cod) (L = PhEt, ethylbenzene)", "ωB97M-V": 30.8}, {"member": "Ru(cod)(CO) (L = CO, carbonyl)", "ωB97M-V": 21.3}]}]}